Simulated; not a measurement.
{"formula": "As2S3", "space_group": "P2_1/c", "property": "the gap in a hybrid whose share of exact exchange follows the crystal's screening", "method": {"name": "a dielectric-dependent hybrid, starting from the crystal as relaxed in r²SCAN+rVV10", "program": "dft", "run_in": "DD-r²SCANH with spin–orbit coupling", "in_general": "DD-r²SCANH is r²SCAN with a share 1/ε∞ of exact exchange at every range. Elements beyond Ni bring spin–orbit coupling, except beside some lanthanides. Zero-point motion, narrowing wide gaps by up to 1 eV, is omitted. Allowing for both, over 39 solids (Riemelmoser et al., 2026, Nat. Commun. 17, 8323) its mean error was 0.1 eV for gaps under 4.5 eV and 0.4 above. HSE06 rivals it only below 2 eV. The DFT code gives the permittivity and the levels, and our own scripts find the band edges among them.", "caveats": ["This hybrid has no fitted number, but its authors chose r²SCAN as its base by agreement with measured band gaps, and this crystal may have been among those compared."]}, "caution": "Some of these results are doubtful; see the notes after them.", "structure": {"cell": {"a": 4.28, "b": 9.634, "c": 12.196, "beta": 110.06}, "sites": [["As", "4e", 0.0988, 0.3074, 0.2342], ["As", "4e", 0.3759, 0.179, 0.0129], ["S", "4e", 0.0572, 0.706, 0.1224], ["S", "4e", 0.1669, 0.1027, 0.1516], ["S", "4e", 0.3868, 0.6222, 0.9006]], "relaxed_in": "r²SCAN+rVV10", "starting_structure": "a measured one from the Crystallography Open Database"}, "values": {"band_gap_by_DD-r²SCANH_in_eV": 2.95, "excess_of_the_least_direct_gap_over_the_band_gap_by_DD-r²SCANH_in_eV": 0.26, "electronic_permittivity_by_r²SCAN": 6.9}, "notes_on_the_results": {"notes": ["The DFT code calculated the crystal as relaxed in r²SCAN+rVV10, with no atom moved, in the dielectric-dependent hybrid DD-r²SCANH, which here is r²SCAN with 14.5% exact exchange at every range.", "That share is the inverse of the electronic permittivity, which by perturbation theory in r²SCAN is 6.90, the mean of the principal values 5.31, 6.83 and 8.55. One share is a rough description of screening that differs so much by direction.", "Band gap in DD-r²SCANH, with spin–orbit coupling: 2.95 eV, indirect, from the zone-boundary point k = (0.5, 0, 0) to a point near k = (0.07, 0.29, −0.31). The least direct gap is 3.20 eV, at Γ. Without the coupling the band gap is the same. The change that the coupling makes was found on a coarser k-mesh. Here k is in the reciprocal axes of the conventional cell."]}, "run_times": {"this_calculation": ["r²SCAN DFPT permittivity and Born charges with their ground state (20 atoms, 45 k-points, 720-point k-mesh for the field's response in a reduced basis): 12 min on 16 vCPUs (Intel Xeon).", "r²SCAN-based global hybrid single point with band energies, 2 runs (20 atoms, bands at 5 k-points): 1.8 min (8 k-points) and 4.4 min (24 k-points) on 16 vCPUs (Intel Xeon).", "r²SCAN+SOC single point with band energies (20 atoms, 12 k-points, with a search for the band edges over many further k-points): 21 min on 16 vCPUs (AMD EPYC).", "r²SCAN-based global hybrid+SOC single point with band energies (20 atoms, 8 k-points, bands at 3 k-points): 6.0 min on 32 vCPUs (AMD EPYC).", "Together these used 14 vCPU-hours."]}}